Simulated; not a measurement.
{"formula": "YFe4P12", "space_group": "Im-3", "property": "surface energy and work function", "of": {"face": "(2 1 1)", "terminations": ["P, with YFe2 at 0.17 Å beneath it as cut", "P, with P at 0.18 Å and P at 0.64 Å beneath it as cut"]}, "method": {"name": "r²SCAN on a slab", "program": "dft", "known_error": "In our r²SCAN tests, work functions were 0.2 eV too low on average and up to 0.7 (37 faces of 16 crystals), and five elements' mean surface energies within 21% of measurement; compounds' are untested."}, "notes": ["The slab has no spin, so any moment that Fe would take up at the face is left out.", "The surface stress is rough: in our test on one face of a metal, it went from 0.8 to 1.9 N/m with the mesh and the thickness.", "The slab's two sides differ, so its energy and stress are their means, and any pair of numbers is in the order of the terminations.", "The slab is bare and stoichiometric. A learned potential (PET-OMat) chose its cut and starting positions, from which r²SCAN relaxed it, with its middle held. A reconstruction may have been missed, and no other thickness was tried.", "The remaining notes are on the crystal's structure and ground state.", "r²SCAN puts the magnetic metals Cr, Fe and Co too low in energy beside many of their compounds, so one that has been made can seem unstable, most of all where that element is among its competing phases."], "structure": {"cell": {"a": 7.757}, "sites": [["Y", "2a", 0, 0, 0], ["Fe", "8c", 0.25, 0.25, 0.25], ["P", "24g", 0, 0.1499, 0.3521]], "relaxed_in": "r²SCAN", "starting_structure": "a calculated one from the Materials Cloud three-dimensional crystals database, as copied in the data set Massive Atomic Diversity", "slab": {"atoms": 68, "thickness_A": 12.7, "surface_cell": {"a": 6.72, "b": 10.97, "gamma": 90.0}}}, "values": {"mean_surface_energy_J_per_m2": 1.78, "work_function_eV": [4.07, 5.12], "mean_tensile_surface_stress_averaged_over_directions_N_per_m": 0.2, "outer_atoms_move_out_from_slab_middle_A": [{"P": -0.09}, {"P": -0.17}]}, "ground_state": {"method": "r²SCAN", "program": "dft", "energy_above_hull_meV_per_atom": 31, "magnetic_order": "none"}, "notes_on_the_results": {"notes": ["The cut breaks 10.9 Fe–P (2.23 Å), 6.8 Y–P (2.97 Å) and 5.4 P–P (2.29 to 2.33 Å) bonds per nm², for the two new faces together.", "Another cut of this face gives 1.85 J/m², as the mean of its two sides."]}, "run_times": {"this_property": ["The learned potential PET-OMat, first guess at the structure, which DFT may not use (17 atoms): 9 s on 4 vCPUs (AMD EPYC).", "The learned potential PET-OMat, screening and relaxations of candidate slabs, 4 runs: from 65 s to 3.2 min (both of those: at most 112 atoms, 1 face) on 16 vCPUs, summing to 10 min.", "r²SCAN relaxation in a fixed cell, 4 runs (cell with vacuum): from 42 s (51 atoms, 25 k-points, 6 steps) to 4.8 min (68 atoms, 24 k-points, 11 steps) on 16 vCPUs (AMD EPYC), summing to 10 min.", "r²SCAN single point, 7 runs: from 40 s (17 atoms, 833 k-points) to 3.4 min (68 atoms, 45 k-points, cell with vacuum) on 16 vCPUs (AMD EPYC), summing to 11 min.", "Together these used 8.4 vCPU-hours.", "These runs were for 4 cuts of its faces together."]}}